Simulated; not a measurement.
{"film": "amorphous InGaZnO₄ (cooled at 270 K/ps)", "defect": "an oxygen vacancy", "series": "Oxygen vacancies in amorphous InGaZnO₄ (cooled at 270 K/ps), from site to site", "method": "Plane-wave PAW DFT in our DFT code, at the one k-point (¼, ¼, ¼) and at the film's own fixed lattice. r²SCAN found the structures, with the middle of a smooth cutoff at 330 eV in the searches and then at 540 eV. HSE06, DD-PBE0 and HISS are single points at those structures, at 510 eV. DD-PBE0 has 1/ε∞ = 0.279 of exact exchange, by the film's calculated ε∞, and HISS is a double range-separated hybrid. An even number of electrons was relaxed without spin, and then tested for a lower magnetic state in r²SCAN, but in the hybrids only at saddles with a narrow gap. \"HSE06, relaxed\" is no single point, but has each structure converged again in HSE06. At each charge DFT relaxed starting structures about the site, and for a full shell that stayed there a learned potential proposed more. The lowest form at the site was taken, which needn't be the lowest in the cell. Where hops were searched, it then settled, step by step, into any lower minimum that it reaches with its electrons kept, either over less than 0.2 eV or, if that minimum is no hop away, by a way no higher than its lowest hop. Values are for the settled form unless they say otherwise. A vacancy lies at that O site of the perfect film which is left over when all O are matched to those by the least movement, so it can move while trapped electrons stay on some of the same metals. An ionised one often settles at another site, and its main level then includes that move. Annealing, which wasn't done, would let an ionised one find lower sites and the glass close up further about it, and so raise its levels. A formation energy has the Fermi level at the conduction edge, counts O from ½O₂ and H from ½H₂ at rest, and has Kumagai and Oba's correction for a charge's images. A level (q/q′) is the Fermi level at which those charges tie. Levels are counted from the same method's conduction edge in the perfect cell, with its atoms at rest, so a negative one is in the gap and a positive one in the band. That edge is at Γ, from a 2×2×2 mesh. Electrons that spread over more than a quarter of the atoms are the band's, and give no value. Atoms' shares and charges, lengths and harmonic wavenumbers are r²SCAN's. A free energy adds the ideal gas and three modes for each atom that comes or goes, and no other change in the film's vibrations or edges. To see whether the glass itself had relaxed, each full shell's form was undone, with any missing O put back in the best of up to 25 holes. A form one hop away wasn't, and may include such a gain. It's the end of one of the lowest few hops, and others may end lower. In, Ga and Zn count as bonded to O within 2.65, 2.35 and 2.5 Å, and to H within 2.45, 2.2 and 2.25. A bond to O is broken or made if it passes that by 0.15 Å on both sides. Coordinates are in Å from the O, the vacant site, the H or the middle of two H.", "film's_making": "The film is modelled by 8 cubic, periodic and stoichiometric cells of 168 atoms, with no surface and no hydrogen of their own. A learned potential cooled each from a melt, at 270 K/ps from 1,900 to 700 K, at no pressure. r²SCAN relaxed the cells to zero pressure, though a cube keeps a shear stress of about 1 GPa, and aged them: it put a vacancy (neutral, and +2) or a proton at each O, or a hydride beside each metal atom, relaxed, undid that and relaxed again, and kept any form that was over 0.04 eV lower with no O–O or metal–metal bond. A wider search can still find lower ones. A sputtered or ALD film isn't made so, and its structure may differ.", "known_errors": "At 34 sites r²SCAN's search was repeated with twice the effort and another seed. Of their 60 forms, 49 kept their energy within 0.05 eV. Seven came out lower, by up to 0.4 eV (about 30% of r²SCAN's gap), and four higher, by up to 0.75. Forms in five compositions were relaxed again in cells eight times as large, in r²SCAN at the lower cutoff and with no new search. Some bare vacancies then gave their electrons to the band, and fell by 0.4 to 1.5 eV (30% of r²SCAN's gap or more), so the small cell can hold forms that a film wouldn't. They were all three neutral ones whose filled level lay within 0.3 eV of the conduction edge, three of 13 from there to 0.7, and seven of nine at +1 within 0.6, but none of 13 deeper forms. With electrons kept at the defect, 39 levels moved by 0.05 eV (root mean square; 4% of that gap), and 81 formation energies by 0.06, but 20 others, in which more than five atoms move over 0.5 Å, by 0.18 (15%). At the same structures, 16 r²SCAN levels differed in VASP by 0.04 eV, and 40 formation energies by 0.07 (root mean squares; 3 and 5% of the gap). From each method's conduction edge, 29 levels lay on average 0.57 eV higher in r²SCAN than in the RPA with G₀W₀'s edge, and 0.40 higher in HSE06 (19 and 14% of G₀W₀'s gap). DD-PBE0's and HISS's differed from the RPA's by 2 and 5% of it (root mean squares), though their gaps are 17% wider. Where the ionised vacancy barely stays at its site, how far it settles depends on the search. ", "lab_check": "We found no measured thermodynamic level or formation energy of this defect in an amorphous film, so those and their trends with composition are unchecked. In crystalline ZnO, each method makes the vacancy deep, with no stable +1 charge, as is observed. Its filled level's depth there was 32% (1.0 eV) less than its absorption peak's energy in HSE06, which misses our bar of 0.8 eV, and 9 to 11% less in DD-PBE0 and HISS. With no bar set, 53 neutral vacancies' filled levels in amorphous InGaZnO₄ were compared with the mean optical depths of states in two sorts of transistor, which were put down to vacancies only by comparison with DFT. On average HSE06's were 17 and 31% too shallow, DD-PBE0's 36 and 13% too deep, and HISS's within 15%. HSE06's gap of amorphous InGaZnO₄ is 21% under measured ones, and DD-PBE0's and HISS's are 8 to 9% over.", "cell": {"atoms": "In24 Ga24 Zn24 O96", "side_Å": 12.87, "film's_density_g/cm³": 5.75}, "site": "cell 4, site 84 (InGa2Zn), an O that was chosen at random, apart from its cell's others", "that_O_in_the_perfect_film": {"its_metals_(and_how_many_O_each_has)": "Ga at 1.95 Å (4 O), Ga at 1.99 Å (5 O), Zn at 2.01 Å (4 O), In at 2.23 Å (5 O)", "Bader_charge_e": -1.32, "electron's_potential_energy_over_the_mean_at_O_eV": -0.1, "atoms_within_3.5_Å_xyz": "O 0.00 0.00 0.00; Ga 0.94 1.67 0.37; Ga -1.65 0.67 0.89; Zn -0.02 -0.79 -1.84; In 1.73 -1.12 0.86; O -0.64 2.25 0.99; O 1.89 -1.31 -1.25; O 2.00 0.82 1.65; O -2.67 0.19 -0.62; O -1.47 -0.30 2.54; O 1.95 2.32 -0.99; O -0.12 0.61 -3.24; O -1.41 -2.16 -2.13; O 0.93 -2.29 2.30; In -2.85 -1.95 -0.53"}, "cell's_gap_eV": {"r²SCAN": 1.23, "HSE06": 2.37, "DD-PBE0": 3.34, "HISS": 3.25, "HSE06, relaxed": 2.43}, "calculated_static_permittivity_in_the_correction": 12.3, "charges": [{"charge": "+2", "starting_structures": "28", "has_settled_at_another_O_site": {"its_metals_(and_how_many_O_each_has)": "Ga at 1.88 Å (5 O), Ga at 1.92 Å (5 O), In at 2.15 Å (6 O)", "Bader_charge_e": -1.32, "electron's_potential_energy_over_the_mean_at_O_eV": -0.01}, "from_the_chosen_site_Å": 2.75, "film's_change": {"furthest_move": "O by 1.45 Å", "move_over_0.5_Å": "4 O, 1 Ga and 1 Zn", "bonds_broken": "1 In–O and 2 Ga–O", "bonds_made": "1 In–O, 3 Ga–O and 2 Zn–O"}, "atoms_within_3.5_Å_xyz": "O 1.30 -0.54 0.26; Ga 1.05 0.34 1.79; In -0.02 -2.18 0.09; O -1.46 -1.32 -1.35; Ga -1.69 0.58 -1.61; O -0.60 1.09 2.10; O -1.28 -1.63 1.83; O -1.43 2.23 -0.81; Zn 2.52 -0.96 -1.23; Ga -1.48 2.37 1.03; O -0.52 0.60 -3.06; O 1.21 -2.44 -1.68; O 2.11 1.86 1.72; Ga -2.21 -0.03 2.51; O -2.98 1.06 1.19", "formation_energy_eV": {"r²SCAN": 2.88, "HSE06": 2.96, "DD-PBE0": 3.79, "HISS": 3.79, "HSE06, relaxed": 3.01}, "of_which_the_images'_correction_in_r²SCAN_eV": 0.37, "formation_energy_at_the_chosen_site,_before_it_settles_eV": {"r²SCAN": 2.93, "HSE06": 3.04, "DD-PBE0": 3.9, "HISS": 4.0, "HSE06, relaxed": 3.08}}, {"charge": "+1", "starting_structures": "5, of which 5 gave electrons to the conduction band", "no_form": "r²SCAN found none here, and the hybrids weren't tried."}, {"charge": "0", "starting_structures": "35, of which 11 gave electrons to the conduction band", "trapped_electrons": {"of_the_highest_filled_level": "Ga with 3 O has 23% (and gains 0.74 e), Zn with 3 O has 17% (and gains 0.34 e)", "closest_of_those_metals": "Ga–Zn at 2.64 Å, against 3.45 in the perfect film"}, "film's_change": {"furthest_move": "Ga by 0.51 Å", "move_over_0.5_Å": "1 Ga", "bonds_made": "1 Ga–O"}, "atoms_within_3.5_Å_xyz": "Ga 0.74 1.33 0.04; Zn -0.08 -0.55 -1.64; O -0.69 2.01 1.02; Ga -1.98 0.70 1.07; In 2.03 -1.13 0.96; O 1.90 -1.32 -1.11; O 1.90 0.85 1.53; O -2.61 0.19 -0.59; O -1.50 -0.35 2.56; O 1.84 2.47 -0.96; O -1.37 -2.07 -2.07; O 0.93 -2.23 2.24; O -0.14 0.62 -3.29", "trapped_electrons'_Kohn–Sham_level_eV": {"r²SCAN": -0.61, "HSE06": -1.16, "DD-PBE0": -2.02, "HISS": -1.63, "HSE06, relaxed": -1.25}, "formation_energy_eV": {"r²SCAN": 4.16, "HSE06": 3.97, "DD-PBE0": 4.05, "HISS": 4.45, "HSE06, relaxed": 3.96}}], "level_(+2/0)_from_the_conduction_edge_eV": {"r²SCAN": 0.64, "HSE06": 0.51, "DD-PBE0": 0.13, "HISS": 0.33, "HSE06, relaxed": 0.48}, "stable_charge_at_the_conduction_edge,_before_any_hop": {"r²SCAN": "+2", "HSE06": "+2", "DD-PBE0": "+2", "HISS": "+2", "HSE06, relaxed": "+2"}, "those_methods_agree_on_it": true, "levels_with_every_charge_at_the_chosen_site_eV": {"(+2/0)": {"r²SCAN": 0.61, "HSE06": 0.46, "DD-PBE0": 0.07, "HISS": 0.22, "HSE06, relaxed": 0.44}}, "notes": ["At charge +2, the film doesn't go back once the defect is undone, but in r²SCAN stays 0.05 eV over where it began.", "At charge 0, r²SCAN's search found a way under 0.2 eV high on which it gives electrons to the conduction band."], "note_on_the_runs": "A run of rough relaxations has up to four, with the time of all and the steps of the longest.", "run_times": ["rough r²SCAN relaxations of a search, in our DFT code, 42 runs (167 to 168 atoms): 53 to 671 s each on 8 vCPUs (AMD EPYC, Intel Xeon).", "relaxations with a learned potential, and not DFT, 2 runs (167 atoms): 7 s each on one shared H100.", "r²SCAN relaxation and single point, in our DFT code, 4 runs (167 to 168 atoms): 220 to 269 s each on 8 vCPUs (AMD EPYC).", "single points in HSE06, DD-PBE0, HISS, with the search for lower states, in our DFT code, 4 runs (167 to 168 atoms): 38 to 63 s each on one H200.", "HSE06 relaxation and single point, in our DFT code, 4 runs (167 to 168 atoms): 20 to 27 s each on one H200.", "rough r²SCAN relaxations of a search, in our DFT code, 2 runs (167 atoms): 238 to 283 s each on 4 vCPUs (AMD EPYC).", "the molecule O₂ in each method, in our DFT code (2 atoms): 69 s on one H200.", "r²SCAN force constants by finite differences, in our DFT code (168 atoms): 227 s on 8 vCPUs (AMD EPYC).", "r²SCAN relaxation and single point, in our DFT code (168 atoms): 19 s on one H200.", "single points in r²SCAN, HSE06, DD-PBE0, HISS, with the search for lower states, in our DFT code (168 atoms): 122 s on one H200.", "single points in HSE06, with the search for lower states, in our DFT code (168 atoms): 40 s on one H200."]}